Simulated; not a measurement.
{"material": "amorphous Nb₀.₇Pr₀.₃O₁.₆N₀.₄ on GaN", "family": "amorphous insulators on GaN and silicon carbide", "design": {"channel": "GaN", "host": "Nb", "guest": "Pr", "share": 0.3, "nitrogen": 0.2}, "what": "one periodic stack of amorphous Nb₀.₇Pr₀.₃O₁.₆N₀.₄ and GaN(0001), with two interfaces", "formula": "Ga120Nb25Pr11H18N136O64", "method": "Quenched from the melt with the learned potential PET-MAD, and partly relaxed in r²SCAN (our DFT code) with the channel's inner planes held. The barriers use this stack's line-up, HSE06 edges for the channel, and dielectric-dependent PBE0 edges for the vibrating glass. The channel is two mirrored halves, whose backs are capped with hydrogen and face each other across a gap.", "check_against_measurements": {"summary": "Barriers for holes were compared with 18 photoemission values from three groups, mostly of simple oxides on GaN. A change of insulator within one group's values was 0.63 eV off, against 1.03 eV for predicting no change, but among the metal oxides alone it was hardly better than predicting no change. Barriers for electrons failed the same check (1.6 eV off, no better than no change), and oxynitrides, the interface's own dipole and the other properties are unchecked.", "properties": {"barrier for holes": {"bar": "missed, with an error in a change of 0.63 eV, where 0.5 was allowed and predicting no change gives 1.03", "least_change_taken_as_resolved": "0.65 eV"}}, "failed": {"barrier for electrons": "an error in a change of 1.63 eV, against a bar of 0.50 and 1.60 for predicting no change"}}, "known_limit": "Against 12 measured cases on GaN and SiC, ten of this method's conduction edges were within about 0.8 eV, as often high as low. MgO's was about 3 eV too low, and that of an oxide of Al and Ti 1.5 eV too high. So a change in the barrier for electrons between insulators was no better than predicting none. Where our DFT code holds a lanthanide's 4f shell in the core, it uses pslibrary's PAW files with an added f projector. That projector was set by agreement with VASP, so a repeat in VASP isn't wholly independent.", "caveats": ["The learned potential treated Pr as La. DFT has Pr with its 4f shell in the core, so the edges leave out any 4f levels.", "By our own rule, a cell is partly crystallised if its cations' strongest Bragg peak is over half a perfect crystal's. Glassy ones have 0.15 to 0.4 of it, and some lie between.", "The hybrid's gaps of these glasses can miss those of real films by about 2 eV either way. Silica's is 9.9 eV against a measured 8.9 (Afanas'ev and Stesmans, 2000), and MgO's barriers on GaN are 2.3 eV for holes and 0.1 for electrons, against a measured 1.2 and 2.8 (Supardan and colleagues, 2019)."], "quench_ps": 13.8, "partly_crystallised": false, "strongest_bragg_peak_of_the_cations": 0.31, "barriers_ev": {"electrons": 0.694, "holes": 0.04}, "r2scan_gap_at_one_k_point_ev": 1.96, "largest_force_left_ev_angstrom": 0.195, "structure_from_learned_potential": {"lattice_angstrom": [[9.567, 5.524, 0.0], [-9.567, 5.524, 0.0], [0.0, 0.0, 48.007]], "sites_fractional": [["Ga", 0.9994, 0.5022, 0.5851], ["Ga", 0.1621, 0.8373, 0.5849], ["Ga", 0.9989, 0.0065, 0.5816], ["Ga", 0.1691, 0.336, 0.5828], ["Ga", 0.3283, 0.6716, 0.5863], ["Ga", 0.3372, 0.1751, 0.5866], ["Ga", 0.5051, 0.5044, 0.5844], ["Ga", 0.664, 0.8353, 0.5833], ["Ga", 0.4989, 0.0025, 0.5864], ["Ga", 0.6691, 0.3366, 0.5847], ["Ga", 0.8338, 0.6693, 0.5796], ["Ga", 0.8315, 0.169, 0.5845], ["N", 0.1637, 0.6703, 0.5715], ["N", 0.3332, 0.0053, 0.5729], ["N", 0.1704, 0.171, 0.571], ["N", 0.3368, 0.5071, 0.5723], ["N", 0.4945, 0.8341, 0.5718], ["N", 0.5032, 0.3373, 0.5712], ["N", 0.6653, 0.6708, 0.57], ["N", 0.8299, 0.0035, 0.5704], ["N", 0.6642, 0.168, 0.5715], ["N", 0.8352, 0.5012, 0.5701], ["N", 0.9995, 0.8392, 0.5693], ["N", 0.0003, 0.3337, 0.5712], ["Ga", 0.1663, 0.6671, 0.5307], ["Ga", 0.3338, 0.0011, 0.5314], ["Ga", 0.1682, 0.1675, 0.5301], ["Ga", 0.3345, 0.502, 0.5308], ["Ga", 0.4984, 0.8334, 0.5308], ["Ga", 0.5005, 0.3335, 0.5306], ["Ga", 0.6656, 0.6671, 0.5296], ["Ga", 0.8325, 0.0006, 0.5299], ["Ga", 0.6658, 0.1665, 0.5307], ["Ga", 0.8337, 0.499, 0.5298], ["Ga", 0.0009, 0.8343, 0.5293], ["Ga", 0.9996, 0.3331, 0.5303], ["N", 0.0, 0.5, 0.517], ["N", 0.1667, 0.8333, 0.517], ["N", 0.0, 0.0, 0.517], ["N", 0.1667, 0.3333, 0.517], ["N", 0.3333, 0.6667, 0.517], ["N", 0.3333, 0.1667, 0.517], ["N", 0.5, 0.5, 0.517], ["N", 0.6667, 0.8333, 0.517], ["N", 0.5, 0.0, 0.517], ["N", 0.6667, 0.3333, 0.517], ["N", 0.8333, 0.6667, 0.517], ["N", 0.8333, 0.1667, 0.517], ["Ga", 0.0, 0.5, 0.4762], ["Ga", 0.1667, 0.8333, 0.4762], ["Ga", 0.0, 0.0, 0.4762], ["Ga", 0.1667, 0.3333, 0.4762], ["Ga", 0.3333, 0.6667, 0.4762], ["Ga", 0.3333, 0.1667, 0.4762], ["Ga", 0.5, 0.5, 0.4762], ["Ga", 0.6667, 0.8333, 0.4762], ["Ga", 0.5, 0.0, 0.4762], ["Ga", 0.6667, 0.3333, 0.4762], ["Ga", 0.8333, 0.6667, 0.4762], ["Ga", 0.8333, 0.1667, 0.4762], ["N", 0.1667, 0.6667, 0.4629], ["N", 0.3333, 1.0, 0.4629], ["N", 0.1667, 0.1667, 0.4629], ["N", 0.3333, 0.5, 0.4629], ["N", 0.5, 0.8333, 0.4629], ["N", 0.5, 0.3333, 0.4629], ["N", 0.6667, 0.6667, 0.4629], ["N", 0.8333, 1.0, 0.4629], ["N", 0.6667, 0.1667, 0.4629], ["N", 0.8333, 0.5, 0.4629], ["N", 0.0, 0.8333, 0.4629], ["N", 1.0, 0.3333, 0.4629], ["Ga", 0.1667, 0.6667, 0.4222], ["Ga", 0.3333, 1.0, 0.4222], ["Ga", 0.1667, 0.1667, 0.4222], ["Ga", 0.3333, 0.5, 0.4222], ["Ga", 0.5, 0.8333, 0.4222], ["Ga", 0.5, 0.3333, 0.4222], ["Ga", 0.6667, 0.6667, 0.4222], ["Ga", 0.8333, 1.0, 0.4222], ["Ga", 0.6667, 0.1667, 0.4222], ["Ga", 0.8333, 0.5, 0.4222], ["Ga", 0.0, 0.8333, 0.4222], ["Ga", 1.0, 0.3333, 0.4222], ["N", 0.0, 0.5, 0.4088], ["N", 0.1667, 0.8333, 0.4088], ["N", 0.0, 0.0, 0.4088], ["N", 0.1667, 0.3333, 0.4088], ["N", 0.3333, 0.6667, 0.4088], ["N", 0.3333, 0.1667, 0.4088], ["N", 0.5, 0.5, 0.4088], ["N", 0.6667, 0.8333, 0.4088], ["N", 0.5, 0.0, 0.4088], ["N", 0.6667, 0.3333, 0.4088], ["N", 0.8333, 0.6667, 0.4088], ["N", 0.8333, 0.1667, 0.4088], ["Ga", 0.0, 0.5, 0.368], ["Ga", 0.1667, 0.8333, 0.368], ["Ga", 0.0, 0.0, 0.368], ["Ga", 0.1667, 0.3333, 0.368], ["Ga", 0.3333, 0.6667, 0.368], ["Ga", 0.3333, 0.1667, 0.368], ["Ga", 0.5, 0.5, 0.368], ["Ga", 0.6667, 0.8333, 0.368], ["Ga", 0.5, 0.0, 0.368], ["Ga", 0.6667, 0.3333, 0.368], ["Ga", 0.8333, 0.6667, 0.368], ["Ga", 0.8333, 0.1667, 0.368], ["N", 0.1667, 0.6667, 0.3547], ["N", 0.3333, 1.0, 0.3547], ["N", 0.1667, 0.1667, 0.3547], ["N", 0.3333, 0.5, 0.3547], ["N", 0.5, 0.8333, 0.3547], ["N", 0.5, 0.3333, 0.3547], ["N", 0.6667, 0.6667, 0.3547], ["N", 0.8333, 1.0, 0.3547], ["N", 0.6667, 0.1667, 0.3547], ["N", 0.8333, 0.5, 0.3547], ["N", 0.0, 0.8333, 0.3547], ["N", 1.0, 0.3333, 0.3547], ["H", 0.3333, 1.0, 0.3335], ["H", 0.1667, 0.1667, 0.3335], ["H", 0.3333, 0.5, 0.3335], ["H", 0.5, 0.8333, 0.3335], ["H", 0.6667, 0.6667, 0.3335], ["H", 0.6667, 0.1667, 0.3335], ["H", 0.8333, 0.5, 0.3335], ["H", 0.0, 0.8333, 0.3335], ["H", 1.0, 0.3333, 0.3335], ["Ga", 0.0016, 0.4998, 0.0009], ["Ga", 0.1622, 0.8278, 0.9971], ["Ga", 0.0034, 0.9997, 0.9987], ["Ga", 0.1641, 0.334, 0.0035], ["Ga", 0.3351, 0.6681, 0.0014], ["Ga", 0.3326, 0.1674, 0.0], ["Ga", 0.5012, 0.5021, 0.0036], ["Ga", 0.6664, 0.8329, 0.0013], ["Ga", 0.5002, 0.9988, 0.9992], ["Ga", 0.6693, 0.3354, 0.9982], ["Ga", 0.8332, 0.6667, 0.0013], ["Ga", 0.8351, 0.1676, 0.0004], ["N", 0.1672, 0.6675, 0.0137], ["N", 0.3309, 0.9984, 0.0108], ["N", 0.1677, 0.1673, 0.0135], ["N", 0.3331, 0.5006, 0.0146], ["N", 0.5016, 0.8356, 0.0141], ["N", 0.5016, 0.3323, 0.0128], ["N", 0.6667, 0.6676, 0.0147], ["N", 0.8355, 0.9999, 0.0123], ["N", 0.6659, 0.1672, 0.012], ["N", 0.8335, 0.4988, 0.0129], ["N", 0.0017, 0.833, 0.0137], ["N", 0.9988, 0.3333, 0.0148], ["Ga", 0.1665, 0.6674, 0.0541], ["Ga", 0.3323, 0.9988, 0.0532], ["Ga", 0.1665, 0.1658, 0.0544], ["Ga", 0.3332, 0.5007, 0.0551], ["Ga", 0.5003, 0.8339, 0.0545], ["Ga", 0.5006, 0.3325, 0.0542], ["Ga", 0.6674, 0.6675, 0.055], ["Ga", 0.8344, 0.0001, 0.0538], ["Ga", 0.6665, 0.1668, 0.0535], ["Ga", 0.8333, 0.4997, 0.054], ["Ga", 0.001, 0.8335, 0.0539], ["Ga", 0.9995, 0.3336, 0.055], ["N", 0.0, 0.5, 0.0674], ["N", 0.1667, 0.8333, 0.0674], ["N", 0.0, 0.0, 0.0674], ["N", 0.1667, 0.3333, 0.0674], ["N", 0.3333, 0.6667, 0.0674], ["N", 0.3333, 0.1667, 0.0674], ["N", 0.5, 0.5, 0.0674], ["N", 0.6667, 0.8333, 0.0674], ["N", 0.5, 0.0, 0.0674], ["N", 0.6667, 0.3333, 0.0674], ["N", 0.8333, 0.6667, 0.0674], ["N", 0.8333, 0.1667, 0.0674], ["Ga", 0.0, 0.5, 0.1082], ["Ga", 0.1667, 0.8333, 0.1082], ["Ga", 0.0, 0.0, 0.1082], ["Ga", 0.1667, 0.3333, 0.1082], ["Ga", 0.3333, 0.6667, 0.1082], ["Ga", 0.3333, 0.1667, 0.1082], ["Ga", 0.5, 0.5, 0.1082], ["Ga", 0.6667, 0.8333, 0.1082], ["Ga", 0.5, 0.0, 0.1082], ["Ga", 0.6667, 0.3333, 0.1082], ["Ga", 0.8333, 0.6667, 0.1082], ["Ga", 0.8333, 0.1667, 0.1082], ["N", 0.1667, 0.6667, 0.1215], ["N", 0.3333, 1.0, 0.1215], ["N", 0.1667, 0.1667, 0.1215], ["N", 0.3333, 0.5, 0.1215], ["N", 0.5, 0.8333, 0.1215], ["N", 0.5, 0.3333, 0.1215], ["N", 0.6667, 0.6667, 0.1215], ["N", 0.8333, 1.0, 0.1215], ["N", 0.6667, 0.1667, 0.1215], ["N", 0.8333, 0.5, 0.1215], ["N", 0.0, 0.8333, 0.1215], ["N", 1.0, 0.3333, 0.1215], ["Ga", 0.1667, 0.6667, 0.1623], ["Ga", 0.3333, 1.0, 0.1623], ["Ga", 0.1667, 0.1667, 0.1623], ["Ga", 0.3333, 0.5, 0.1623], ["Ga", 0.5, 0.8333, 0.1623], ["Ga", 0.5, 0.3333, 0.1623], ["Ga", 0.6667, 0.6667, 0.1623], ["Ga", 0.8333, 1.0, 0.1623], ["Ga", 0.6667, 0.1667, 0.1623], ["Ga", 0.8333, 0.5, 0.1623], ["Ga", 0.0, 0.8333, 0.1623], ["Ga", 1.0, 0.3333, 0.1623], ["N", 0.0, 0.5, 0.1756], ["N", 0.1667, 0.8333, 0.1756], ["N", 0.0, 0.0, 0.1756], ["N", 0.1667, 0.3333, 0.1756], ["N", 0.3333, 0.6667, 0.1756], ["N", 0.3333, 0.1667, 0.1756], ["N", 0.5, 0.5, 0.1756], ["N", 0.6667, 0.8333, 0.1756], ["N", 0.5, 0.0, 0.1756], ["N", 0.6667, 0.3333, 0.1756], ["N", 0.8333, 0.6667, 0.1756], ["N", 0.8333, 0.1667, 0.1756], ["Ga", 0.0, 0.5, 0.2164], ["Ga", 0.1667, 0.8333, 0.2164], ["Ga", 0.0, 0.0, 0.2164], ["Ga", 0.1667, 0.3333, 0.2164], ["Ga", 0.3333, 0.6667, 0.2164], ["Ga", 0.3333, 0.1667, 0.2164], ["Ga", 0.5, 0.5, 0.2164], ["Ga", 0.6667, 0.8333, 0.2164], ["Ga", 0.5, 0.0, 0.2164], ["Ga", 0.6667, 0.3333, 0.2164], ["Ga", 0.8333, 0.6667, 0.2164], ["Ga", 0.8333, 0.1667, 0.2164], ["N", 0.1667, 0.6667, 0.2297], ["N", 0.3333, 1.0, 0.2297], ["N", 0.1667, 0.1667, 0.2297], ["N", 0.3333, 0.5, 0.2297], ["N", 0.5, 0.8333, 0.2297], ["N", 0.5, 0.3333, 0.2297], ["N", 0.6667, 0.6667, 0.2297], ["N", 0.8333, 1.0, 0.2297], ["N", 0.6667, 0.1667, 0.2297], ["N", 0.8333, 0.5, 0.2297], ["N", 0.0, 0.8333, 0.2297], ["N", 1.0, 0.3333, 0.2297], ["H", 0.3333, 1.0, 0.251], ["H", 0.1667, 0.1667, 0.251], ["H", 0.3333, 0.5, 0.251], ["H", 0.5, 0.8333, 0.251], ["H", 0.6667, 0.6667, 0.251], ["H", 0.6667, 0.1667, 0.251], ["H", 0.8333, 0.5, 0.251], ["H", 0.0, 0.8333, 0.251], ["H", 1.0, 0.3333, 0.251], ["O", 0.5326, 0.1936, 0.9116], ["O", 0.0355, 0.3266, 0.8636], ["O", 0.1992, 0.3538, 0.6224], ["Pr", 0.3048, 0.8768, 0.6576], ["Nb", 0.667, 0.6721, 0.9383], ["Pr", 0.5162, 0.5337, 0.8738], ["N", 0.8091, 0.6111, 0.7216], ["N", 0.4919, 0.4364, 0.7331], ["Nb", 0.9657, 0.7264, 0.696], ["O", 0.7814, 0.0948, 0.7815], ["N", 0.8658, 0.7865, 0.8594], ["N", 0.9152, 0.9622, 0.7671], ["Nb", 0.766, 0.0102, 0.7465], ["Nb", 0.3226, 0.3266, 0.7529], ["N", 0.3297, 0.7983, 0.9128], ["O", 0.2517, 0.2229, 0.6758], ["O", 0.7032, 0.1632, 0.6713], ["Pr", 0.1413, 0.4539, 0.8257], ["O", 0.6984, 0.3999, 0.8751], ["N", 0.1345, 0.7923, 0.9571], ["O", 0.8074, 0.8096, 0.9171], ["O", 0.5653, 0.771, 0.8624], ["O", 0.8668, 0.2001, 0.9629], ["N", 0.7228, 0.646, 0.778], ["Nb", 0.1411, 0.2651, 0.8802], ["O", 0.8098, 0.9763, 0.827], ["O", 0.3084, 0.1605, 0.766], ["Nb", 0.6786, 0.3559, 0.9204], ["Nb", 0.373, 0.3526, 0.6522], ["Nb", 0.8465, 0.341, 0.6484], ["O", 0.8191, 0.7061, 0.6673], ["O", 0.9849, 0.0076, 0.6202], ["O", 0.5026, 0.991, 0.6251], ["O", 0.6375, 0.8109, 0.9621], ["N", 0.033, 0.9897, 0.9601], ["O", 0.6004, 0.9424, 0.9057], ["Nb", 0.7417, 0.3062, 0.8477], ["Nb", 0.9789, 0.8555, 0.6377], ["Nb", 0.171, 0.4795, 0.6435], ["N", 0.7093, 0.3674, 0.6239], ["O", 0.7921, 0.9605, 0.6698], ["O", 0.6257, 0.5015, 0.9165], ["Nb", 0.056, 0.8958, 0.865], ["O", 0.5365, 0.7576, 0.7967], ["Nb", 0.3297, 0.356, 0.9465], ["N", 0.5546, 0.4351, 0.6738], ["O", 0.2831, 0.6266, 0.8589], ["N", 0.6272, 0.2617, 0.722], ["O", 0.0703, 0.859, 0.9049], ["O", 0.3858, 0.0079, 0.7016], ["N", 0.0013, 0.4635, 0.6237], ["O", 0.4282, 0.9299, 0.8515], ["O", 0.8071, 0.1641, 0.6237], ["Pr", 0.3317, 0.0786, 0.8266], ["O", 0.0657, 0.2532, 0.8023], ["O", 0.2891, 0.3675, 0.8541], ["O", 0.2857, 0.6608, 0.6257], ["Nb", 0.6691, 0.99, 0.6459], ["O", 0.4888, 0.5034, 0.9637], ["O", 0.0216, 0.4925, 0.9624], ["O", 0.1068, 0.7971, 0.8412], ["O", 0.1036, 0.6909, 0.6848], ["O", 0.5028, 0.9819, 0.9602], ["Pr", 0.2756, 0.9481, 0.7516], ["O", 0.9018, 0.4469, 0.8285], ["Nb", 0.5809, 0.0876, 0.7066], ["Pr", 0.3098, 0.0145, 0.9186], ["Pr", 0.0248, 0.1435, 0.691], ["Nb", 0.7024, 0.5145, 0.6434], ["O", 0.509, 0.6685, 0.9166], ["O", 0.02, 0.349, 0.6688], ["O", 0.5402, 0.507, 0.623], ["O", 0.742, 0.1455, 0.8562], ["Pr", 0.6237, 0.7384, 0.6889], ["Pr", 0.7886, 0.9595, 0.8767], ["O", 0.5964, 0.5528, 0.8285], ["O", 0.744, 0.8338, 0.7273], ["O", 0.3579, 0.2226, 0.6242], ["O", 0.5234, 0.8805, 0.6734], ["Nb", 0.506, 0.8435, 0.9374], ["O", 0.0411, 0.0775, 0.871], ["N", 0.1293, 0.8441, 0.6235], ["O", 0.085, 0.0102, 0.8201], ["O", 0.0249, 0.2124, 0.9152], ["O", 0.3797, 0.9648, 0.7917], ["O", 0.3163, 0.3418, 0.9082], ["O", 0.6746, 0.3485, 0.9592], ["O", 0.6589, 0.8524, 0.6216], ["Nb", 0.9804, 0.828, 0.9426], ["O", 0.8302, 0.6761, 0.6183], ["O", 0.5918, 0.226, 0.8237], ["N", 0.3383, 0.6796, 0.9619], ["O", 0.1735, 0.3421, 0.9635], ["O", 0.0457, 0.8572, 0.7253], ["Nb", 0.9609, 0.0588, 0.8029], ["O", 0.0096, 0.7666, 0.777], ["Pr", 0.8807, 0.6583, 0.8201], ["Nb", 0.5523, 0.6024, 0.7947], ["Nb", 0.8767, 0.7766, 0.7545], ["O", 0.3401, 0.2026, 0.9595], ["O", 0.2747, 0.0579, 0.8732], ["Nb", 0.6345, 0.4307, 0.7125], ["O", 0.8181, 0.4669, 0.6714], ["O", 0.3613, 0.4549, 0.7845], ["O", 0.8633, 0.1461, 0.7211], ["O", 0.3348, 0.5051, 0.6653], ["O", 0.1756, 0.2801, 0.7302], ["O", 0.8423, 0.3406, 0.9141], ["O", 0.0553, 0.9174, 0.6738], ["Nb", 0.4127, 0.7917, 0.8742], ["Nb", 0.9777, 0.3283, 0.9358], ["N", 0.8089, 0.6763, 0.9624], ["Pr", 0.5938, 0.9858, 0.8117], ["Nb", 0.1913, 0.6564, 0.9404], ["N", 0.5784, 0.973, 0.7369], ["O", 0.1393, 0.4915, 0.9177]]}, "structure_after_r2scan": {"lattice_angstrom": [[9.567, 5.524, 0.0], [-9.567, 5.524, 0.0], [0.0, 0.0, 48.007]], "sites_fractional": [["Ga", 0.0044, 0.5003, 0.5856], ["Ga", 0.1663, 0.8366, 0.5859], ["Ga", 0.0021, 0.0039, 0.5824], ["Ga", 0.1731, 0.3352, 0.5834], ["Ga", 0.3325, 0.67, 0.5869], ["Ga", 0.341, 0.1736, 0.5863], ["Ga", 0.51, 0.5031, 0.5845], ["Ga", 0.6673, 0.8328, 0.5823], ["Ga", 0.504, 0.0007, 0.5863], ["Ga", 0.6735, 0.3349, 0.5844], ["Ga", 0.8383, 0.6689, 0.5801], ["Ga", 0.8358, 0.1669, 0.5836], ["N", 0.1679, 0.6697, 0.5719], ["N", 0.3374, 0.0039, 0.573], ["N", 0.1731, 0.1695, 0.5713], ["N", 0.3411, 0.506, 0.5725], ["N", 0.4977, 0.8322, 0.5714], ["N", 0.5072, 0.3361, 0.571], ["N", 0.6698, 0.6685, 0.5697], ["N", 0.8344, 0.0014, 0.5701], ["N", 0.6682, 0.1663, 0.5712], ["N", 0.8401, 0.5008, 0.5703], ["N", 0.0041, 0.8383, 0.5696], ["N", 0.0048, 0.3326, 0.571], ["Ga", 0.1667, 0.6672, 0.5311], ["Ga", 0.3341, 0.0007, 0.5316], ["Ga", 0.1683, 0.1673, 0.5304], ["Ga", 0.3351, 0.5021, 0.531], ["Ga", 0.4984, 0.833, 0.5308], ["Ga", 0.5009, 0.3334, 0.5306], ["Ga", 0.6663, 0.6666, 0.5296], ["Ga", 0.8335, 0.0005, 0.5298], ["Ga", 0.6661, 0.1662, 0.5306], ["Ga", 0.8344, 0.4991, 0.53], ["Ga", 0.0015, 0.8344, 0.5296], ["Ga", 0.0005, 0.3334, 0.5304], ["N", 0.0, 0.5, 0.517], ["N", 0.1667, 0.8333, 0.517], ["N", 0.0, 0.0, 0.517], ["N", 0.1667, 0.3333, 0.517], ["N", 0.3333, 0.6667, 0.517], ["N", 0.3333, 0.1667, 0.517], ["N", 0.5, 0.5, 0.517], ["N", 0.6667, 0.8333, 0.517], ["N", 0.5, 0.0, 0.517], ["N", 0.6667, 0.3333, 0.517], ["N", 0.8333, 0.6667, 0.517], ["N", 0.8333, 0.1667, 0.517], ["Ga", 0.0, 0.5, 0.4762], ["Ga", 0.1667, 0.8333, 0.4762], ["Ga", 0.0, 0.0, 0.4762], ["Ga", 0.1667, 0.3333, 0.4762], ["Ga", 0.3333, 0.6667, 0.4762], ["Ga", 0.3333, 0.1667, 0.4762], ["Ga", 0.5, 0.5, 0.4762], ["Ga", 0.6667, 0.8333, 0.4762], ["Ga", 0.5, 0.0, 0.4762], ["Ga", 0.6667, 0.3333, 0.4762], ["Ga", 0.8333, 0.6667, 0.4762], ["Ga", 0.8333, 0.1667, 0.4762], ["N", 0.1667, 0.6667, 0.4629], ["N", 0.3333, 1.0, 0.4629], ["N", 0.1667, 0.1667, 0.4629], ["N", 0.3333, 0.5, 0.4629], ["N", 0.5, 0.8333, 0.4629], ["N", 0.5, 0.3333, 0.4629], ["N", 0.6667, 0.6667, 0.4629], ["N", 0.8333, 1.0, 0.4629], ["N", 0.6667, 0.1667, 0.4629], ["N", 0.8333, 0.5, 0.4629], ["N", 0.0, 0.8333, 0.4629], ["N", 1.0, 0.3333, 0.4629], ["Ga", 0.1667, 0.6667, 0.4222], ["Ga", 0.3333, 1.0, 0.4222], ["Ga", 0.1667, 0.1667, 0.4222], ["Ga", 0.3333, 0.5, 0.4222], ["Ga", 0.5, 0.8333, 0.4222], ["Ga", 0.5, 0.3333, 0.4222], ["Ga", 0.6667, 0.6667, 0.4222], ["Ga", 0.8333, 1.0, 0.4222], ["Ga", 0.6667, 0.1667, 0.4222], ["Ga", 0.8333, 0.5, 0.4222], ["Ga", 0.0, 0.8333, 0.4222], ["Ga", 1.0, 0.3333, 0.4222], ["N", 0.0, 0.5, 0.4088], ["N", 0.1667, 0.8333, 0.4088], ["N", 0.0, 0.0, 0.4088], ["N", 0.1667, 0.3333, 0.4088], ["N", 0.3333, 0.6667, 0.4088], ["N", 0.3333, 0.1667, 0.4088], ["N", 0.5, 0.5, 0.4088], ["N", 0.6667, 0.8333, 0.4088], ["N", 0.5, 0.0, 0.4088], ["N", 0.6667, 0.3333, 0.4088], ["N", 0.8333, 0.6667, 0.4088], ["N", 0.8333, 0.1667, 0.4088], ["Ga", 0.0, 0.5, 0.368], ["Ga", 0.1667, 0.8333, 0.368], ["Ga", 0.0, 0.0, 0.368], ["Ga", 0.1667, 0.3333, 0.368], ["Ga", 0.3333, 0.6667, 0.368], ["Ga", 0.3333, 0.1667, 0.368], ["Ga", 0.5, 0.5, 0.368], ["Ga", 0.6667, 0.8333, 0.368], ["Ga", 0.5, 0.0, 0.368], ["Ga", 0.6667, 0.3333, 0.368], ["Ga", 0.8333, 0.6667, 0.368], ["Ga", 0.8333, 0.1667, 0.368], ["N", 0.1667, 0.6667, 0.3547], ["N", 0.3333, 1.0, 0.3547], ["N", 0.1667, 0.1667, 0.3547], ["N", 0.3333, 0.5, 0.3547], ["N", 0.5, 0.8333, 0.3547], ["N", 0.5, 0.3333, 0.3547], ["N", 0.6667, 0.6667, 0.3547], ["N", 0.8333, 1.0, 0.3547], ["N", 0.6667, 0.1667, 0.3547], ["N", 0.8333, 0.5, 0.3547], ["N", 0.0, 0.8333, 0.3547], ["N", 1.0, 0.3333, 0.3547], ["H", 0.3333, 1.0, 0.3335], ["H", 0.1667, 0.1667, 0.3335], ["H", 0.3333, 0.5, 0.3335], ["H", 0.5, 0.8333, 0.3335], ["H", 0.6667, 0.6667, 0.3335], ["H", 0.6667, 0.1667, 0.3335], ["H", 0.8333, 0.5, 0.3335], ["H", 0.0, 0.8333, 0.3335], ["H", 1.0, 0.3333, 0.3335], ["Ga", 0.9971, 0.497, 0.0009], ["Ga", 0.1569, 0.8254, 0.997], ["Ga", 0.9975, 0.9971, 0.9978], ["Ga", 0.1619, 0.3328, 0.0029], ["Ga", 0.3303, 0.6658, 0.0011], ["Ga", 0.3288, 0.165, 0.9997], ["Ga", 0.497, 0.498, 0.0034], ["Ga", 0.6608, 0.8283, 0.0005], ["Ga", 0.4986, 0.9964, 0.999], ["Ga", 0.6651, 0.332, 0.998], ["Ga", 0.8281, 0.6635, 0.0006], ["Ga", 0.8318, 0.1656, 0.0003], ["N", 0.1627, 0.6653, 0.0138], ["N", 0.3285, 0.9964, 0.0107], ["N", 0.1633, 0.1646, 0.0133], ["N", 0.3303, 0.4991, 0.0146], ["N", 0.4977, 0.8324, 0.0142], ["N", 0.4979, 0.3289, 0.0131], ["N", 0.6623, 0.6646, 0.0147], ["N", 0.83, 0.9965, 0.0122], ["N", 0.6632, 0.1651, 0.0123], ["N", 0.8293, 0.4963, 0.013], ["N", 0.9968, 0.8309, 0.0135], ["N", 0.9967, 0.3315, 0.0148], ["Ga", 0.1659, 0.6672, 0.0539], ["Ga", 0.3321, 0.9986, 0.0529], ["Ga", 0.1658, 0.1655, 0.054], ["Ga", 0.3329, 0.5006, 0.0549], ["Ga", 0.5, 0.8335, 0.0543], ["Ga", 0.5002, 0.332, 0.054], ["Ga", 0.667, 0.6673, 0.0547], ["Ga", 0.8335, 0.9994, 0.0534], ["Ga", 0.666, 0.1666, 0.0534], ["Ga", 0.8327, 0.4995, 0.0537], ["Ga", 0.0003, 0.8333, 0.0535], ["Ga", 0.9994, 0.3334, 0.0548], ["N", 0.0, 0.5, 0.0674], ["N", 0.1667, 0.8333, 0.0674], ["N", 0.0, 0.0, 0.0674], ["N", 0.1667, 0.3333, 0.0674], ["N", 0.3333, 0.6667, 0.0674], ["N", 0.3333, 0.1667, 0.0674], ["N", 0.5, 0.5, 0.0674], ["N", 0.6667, 0.8333, 0.0674], ["N", 0.5, 0.0, 0.0674], ["N", 0.6667, 0.3333, 0.0674], ["N", 0.8333, 0.6667, 0.0674], ["N", 0.8333, 0.1667, 0.0674], ["Ga", 0.0, 0.5, 0.1082], ["Ga", 0.1667, 0.8333, 0.1082], ["Ga", 0.0, 0.0, 0.1082], ["Ga", 0.1667, 0.3333, 0.1082], ["Ga", 0.3333, 0.6667, 0.1082], ["Ga", 0.3333, 0.1667, 0.1082], ["Ga", 0.5, 0.5, 0.1082], ["Ga", 0.6667, 0.8333, 0.1082], ["Ga", 0.5, 0.0, 0.1082], ["Ga", 0.6667, 0.3333, 0.1082], ["Ga", 0.8333, 0.6667, 0.1082], ["Ga", 0.8333, 0.1667, 0.1082], ["N", 0.1667, 0.6667, 0.1215], ["N", 0.3333, 1.0, 0.1215], ["N", 0.1667, 0.1667, 0.1215], ["N", 0.3333, 0.5, 0.1215], ["N", 0.5, 0.8333, 0.1215], ["N", 0.5, 0.3333, 0.1215], ["N", 0.6667, 0.6667, 0.1215], ["N", 0.8333, 1.0, 0.1215], ["N", 0.6667, 0.1667, 0.1215], ["N", 0.8333, 0.5, 0.1215], ["N", 0.0, 0.8333, 0.1215], ["N", 1.0, 0.3333, 0.1215], ["Ga", 0.1667, 0.6667, 0.1623], ["Ga", 0.3333, 1.0, 0.1623], ["Ga", 0.1667, 0.1667, 0.1623], ["Ga", 0.3333, 0.5, 0.1623], ["Ga", 0.5, 0.8333, 0.1623], ["Ga", 0.5, 0.3333, 0.1623], ["Ga", 0.6667, 0.6667, 0.1623], ["Ga", 0.8333, 1.0, 0.1623], ["Ga", 0.6667, 0.1667, 0.1623], ["Ga", 0.8333, 0.5, 0.1623], ["Ga", 0.0, 0.8333, 0.1623], ["Ga", 1.0, 0.3333, 0.1623], ["N", 0.0, 0.5, 0.1756], ["N", 0.1667, 0.8333, 0.1756], ["N", 0.0, 0.0, 0.1756], ["N", 0.1667, 0.3333, 0.1756], ["N", 0.3333, 0.6667, 0.1756], ["N", 0.3333, 0.1667, 0.1756], ["N", 0.5, 0.5, 0.1756], ["N", 0.6667, 0.8333, 0.1756], ["N", 0.5, 0.0, 0.1756], ["N", 0.6667, 0.3333, 0.1756], ["N", 0.8333, 0.6667, 0.1756], ["N", 0.8333, 0.1667, 0.1756], ["Ga", 0.0, 0.5, 0.2164], ["Ga", 0.1667, 0.8333, 0.2164], ["Ga", 0.0, 0.0, 0.2164], ["Ga", 0.1667, 0.3333, 0.2164], ["Ga", 0.3333, 0.6667, 0.2164], ["Ga", 0.3333, 0.1667, 0.2164], ["Ga", 0.5, 0.5, 0.2164], ["Ga", 0.6667, 0.8333, 0.2164], ["Ga", 0.5, 0.0, 0.2164], ["Ga", 0.6667, 0.3333, 0.2164], ["Ga", 0.8333, 0.6667, 0.2164], ["Ga", 0.8333, 0.1667, 0.2164], ["N", 0.1667, 0.6667, 0.2297], ["N", 0.3333, 1.0, 0.2297], ["N", 0.1667, 0.1667, 0.2297], ["N", 0.3333, 0.5, 0.2297], ["N", 0.5, 0.8333, 0.2297], ["N", 0.5, 0.3333, 0.2297], ["N", 0.6667, 0.6667, 0.2297], ["N", 0.8333, 1.0, 0.2297], ["N", 0.6667, 0.1667, 0.2297], ["N", 0.8333, 0.5, 0.2297], ["N", 0.0, 0.8333, 0.2297], ["N", 1.0, 0.3333, 0.2297], ["H", 0.3333, 1.0, 0.251], ["H", 0.1667, 0.1667, 0.251], ["H", 0.3333, 0.5, 0.251], ["H", 0.5, 0.8333, 0.251], ["H", 0.6667, 0.6667, 0.251], ["H", 0.6667, 0.1667, 0.251], ["H", 0.8333, 0.5, 0.251], ["H", 0.0, 0.8333, 0.251], ["H", 1.0, 0.3333, 0.251], ["O", 0.5166, 0.1563, 0.9153], ["O", 0.9909, 0.2838, 0.8673], ["O", 0.211, 0.3551, 0.6225], ["Pr", 0.3225, 0.863, 0.6563], ["Nb", 0.6473, 0.6486, 0.9374], ["Pr", 0.4877, 0.494, 0.8744], ["N", 0.8121, 0.5909, 0.7215], ["N", 0.4877, 0.3875, 0.7306], ["Nb", 0.9783, 0.7101, 0.6972], ["O", 0.7657, 0.049, 0.7807], ["N", 0.8349, 0.7496, 0.8604], ["N", 0.9056, 0.9284, 0.7648], ["Nb", 0.7419, 0.9617, 0.7452], ["Nb", 0.3186, 0.2802, 0.7506], ["N", 0.312, 0.7912, 0.9127], ["O", 0.2494, 0.2218, 0.6737], ["O", 0.7213, 0.1524, 0.6695], ["Pr", 0.0879, 0.4178, 0.83], ["O", 0.6496, 0.345, 0.8748], ["N", 0.1214, 0.7904, 0.9575], ["O", 0.7841, 0.7918, 0.9167], ["O", 0.5231, 0.7194, 0.8634], ["O", 0.8632, 0.1978, 0.9632], ["N", 0.6992, 0.622, 0.7786], ["Nb", 0.1116, 0.232, 0.881], ["O", 0.7762, 0.9234, 0.8252], ["O", 0.3058, 0.115, 0.7637], ["Nb", 0.6578, 0.3272, 0.9204], ["Nb", 0.3803, 0.3494, 0.6515], ["Nb", 0.8509, 0.3294, 0.6474], ["O", 0.8265, 0.6907, 0.6677], ["O", 0.9897, 0.9975, 0.6209], ["O", 0.5139, 0.9855, 0.6246], ["O", 0.6205, 0.7906, 0.9621], ["N", 0.0102, 0.9805, 0.9592], ["O", 0.5775, 0.9038, 0.9045], ["Nb", 0.6895, 0.2532, 0.8463], ["Nb", 0.9867, 0.8496, 0.6396], ["Nb", 0.1778, 0.4758, 0.6448], ["N", 0.7187, 0.358, 0.6234], ["O", 0.8062, 0.945, 0.6671], ["O", 0.6081, 0.4765, 0.9162], ["Nb", 0.0255, 0.8636, 0.8639], ["O", 0.4938, 0.7041, 0.7993], ["Nb", 0.3204, 0.3473, 0.9451], ["N", 0.5644, 0.4298, 0.6729], ["O", 0.2351, 0.6035, 0.8603], ["N", 0.6506, 0.2469, 0.7203], ["O", 0.0438, 0.8372, 0.9047], ["O", 0.4116, 0.9998, 0.6975], ["N", 0.0149, 0.4591, 0.6238], ["O", 0.4052, 0.8951, 0.8493], ["O", 0.8179, 0.1555, 0.6224], ["Pr", 0.2856, 0.0014, 0.8227], ["O", 0.0297, 0.215, 0.8054], ["O", 0.2537, 0.3535, 0.8557], ["O", 0.2949, 0.6605, 0.6261], ["Nb", 0.6835, 0.9794, 0.6448], ["O", 0.4801, 0.4854, 0.9643], ["O", 0.0093, 0.4882, 0.9626], ["O", 0.0784, 0.7629, 0.8406], ["O", 0.1151, 0.6773, 0.6832], ["O", 0.5079, 0.9727, 0.9608], ["Pr", 0.3077, 0.9218, 0.7457], ["O", 0.8542, 0.4009, 0.8289], ["Nb", 0.6062, 0.0741, 0.7063], ["Pr", 0.2823, 0.0034, 0.9161], ["Pr", 0.0207, 0.13, 0.6906], ["Nb", 0.7123, 0.5075, 0.6432], ["O", 0.4781, 0.6285, 0.9191], ["O", 0.0296, 0.339, 0.6689], ["O", 0.5543, 0.5057, 0.6226], ["O", 0.7042, 0.0982, 0.853], ["Pr", 0.6215, 0.7096, 0.6845], ["Pr", 0.7543, 0.9159, 0.8742], ["O", 0.5746, 0.5073, 0.8295], ["O", 0.712, 0.7898, 0.7266], ["O", 0.367, 0.2206, 0.6236], ["O", 0.5397, 0.8675, 0.6722], ["Nb", 0.4903, 0.8273, 0.9381], ["O", 0.0078, 0.0425, 0.873], ["N", 0.1382, 0.8432, 0.6248], ["O", 0.0517, 0.974, 0.8216], ["O", 0.0328, 0.2146, 0.9181], ["O", 0.3546, 0.8969, 0.7893], ["O", 0.3029, 0.306, 0.907], ["O", 0.6634, 0.3349, 0.9594], ["O", 0.6639, 0.8393, 0.6203], ["Nb", 0.9605, 0.8181, 0.9421], ["O", 0.8409, 0.6741, 0.6186], ["O", 0.544, 0.1722, 0.8214], ["N", 0.3234, 0.6735, 0.9621], ["O", 0.1725, 0.3454, 0.9635], ["O", 0.0631, 0.8189, 0.7285], ["Nb", 0.9302, 0.022, 0.802], ["O", 0.9762, 0.7124, 0.781], ["Pr", 0.8407, 0.6134, 0.822], ["Nb", 0.5263, 0.5595, 0.7961], ["Nb", 0.8649, 0.7379, 0.7566], ["O", 0.3229, 0.1931, 0.9597], ["O", 0.2465, 0.025, 0.8705], ["Nb", 0.6448, 0.4111, 0.7111], ["O", 0.8257, 0.4549, 0.6711], ["O", 0.3541, 0.4051, 0.7812], ["O", 0.8212, 0.0952, 0.7175], ["O", 0.3547, 0.5117, 0.6645], ["O", 0.165, 0.2384, 0.7294], ["O", 0.8268, 0.3239, 0.9139], ["O", 0.0499, 0.9045, 0.6774], ["Nb", 0.3807, 0.7603, 0.8742], ["Nb", 0.9707, 0.327, 0.9358], ["N", 0.7948, 0.6621, 0.9621], ["Pr", 0.5671, 0.9402, 0.8099], ["Nb", 0.1779, 0.6569, 0.9404], ["N", 0.5606, 0.9466, 0.7385], ["O", 0.1224, 0.4919, 0.9176]]}, "definitions": "The barrier for holes is the channel's valence edge less the insulator's, and that for electrons is the insulator's conduction edge less the channel's. By our own rule, the glass's valence edge passes over one filled level for every 20 anions, which in oxides usually puts it 0.2 to 0.7 eV under the highest, and with nitrogen can put it further. Its conduction edge passes over up to as many empty levels that are spread over fewer than ten atoms.", "run_times": ["r²SCAN and HSE06 on the channel's crystal in our DFT code (4 atoms): 11 s on 16 vCPUs (Intel Xeon).", "melt, quench and vibrations of the glass with PET-MAD, 6 runs (99 atoms): 1,165 to 1,308 s each on 4 vCPUs (Intel Xeon).", "r²SCAN relaxation of the glass in our DFT code, 6 runs (99 atoms): 450 to 1,407 s each on 16 vCPUs (Intel Xeon).", "levels of the glass in our DFT code, once with HSE06 and twice with dielectric-dependent PBE0, 6 runs (99 atoms): 396 to 777 s each on 16 vCPUs (Intel Xeon).", "melt and quench of the insulator on the channel with PET-MAD, 10 runs (284 atoms): 642 to 2,291 s each on 16 vCPUs (AMD EPYC, Intel Xeon).", "r²SCAN relaxation of the stack in our DFT code, 10 runs (374 atoms): 693 to 1,370 s each on 16 vCPUs (Intel Xeon)."]}